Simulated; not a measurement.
{"formula": "CaLaRu2Sn2", "space_group": "P4mm", "property": "optical response and colour of a metal", "method": {"name": "r²SCAN", "program": "dft", "known_error": "In our tests on 21 metals, its reflectance near 633 nm missed the measured one by 4 percentage points in the median, but by 19 to 28 in copper, TiN and AuAl₂, and in an earlier test by 38 in VN."}, "notes": ["The spectrum is that of independent particles, without local fields or spin–orbit coupling. The free electrons' damping isn't calculated, but taken as 0.1 eV. The transitions between bands are smeared by 0.1 eV, and their lifetimes, which would smooth peaks and dips, are left out.", "A reflectance is a flat surface's at normal incidence, and the colour is that of its mirror reflection in daylight. They and ε are means over polarisations. The film is free-standing and has that mean ε, and the sunlight is AM1.5G. The sphere is far smaller than the wavelength, and a value for a range is a mean over photon energy.", "r²SCAN misplaces the f levels of La, so the transitions from or to them are unreliable.", "The lowest plasmon is taken as the first energy at which ε₁ rises through zero with an ε₂ under 2, or under 5 if that zero is sharp. The strongest peak of energy loss can lie far higher. Over 8 eV ε₁ often grazes zero, so the plasmon can be many eV wide, and another zero could have counted. Its energy hasn't been tested against measurement."], "values": {"unscreened_plasma_energy_of_free_electrons_eV": 2.38, "least_unscreened_plasma_energy_over_polarisations_eV": 1.97, "polarisation_of_plasmon_and_onset": "across c", "lowest_plasmon_eV": 12.56, "interband_onset_eV": null, "reflectance_percent": {"450 nm": 44, "550 nm": 45, "633 nm": 49, "650 nm": 50}, "permittivity_at_633_nm": {"ε1": 1.9, "ε2": 17}, "interband_ε2": {"0.5 eV": 14, "0.75 eV": 9.1, "1 eV": 19, "1.25 eV": 30, "1.5 eV": 25, "2 eV": 17, "3 eV": 8.9, "5 eV": 7.3}, "colour_CIELAB": {"L*": 74, "a*": 1, "b*": 2, "C*": 2}, "sunlight_absorbed_by_an_opaque_piece_percent": 51, "daylight_through_a_10_nm_film_percent": 29, "width_of_hyperbolic_range_eV": 0.0, "absorption_of_a_small_sphere_in_water_um2_per_um3": {"400 to 700 nm": 17, "700 to 1350 nm": 4.5}, "mean_interband_ε2_from_800_to_2500_nm": 20}, "structure": {"cell": {"a": 4.591, "c": 6.981}, "sites": [["Ca", "1a", 0, 0, 0], ["La", "1b", 0.5, 0.5, 0.4089], ["Ru", "2c", 0.5, 0, 0.7049], ["Sn", "1a", 0, 0, 0.5063], ["Sn", "1b", 0.5, 0.5, 0.9047]], "relaxed_in": "r²SCAN", "starting_structure": "a calculated one from the Open Quantum Materials Database"}, "ground_state": {"method": "r²SCAN", "program": "dft", "energy_above_hull_meV_per_atom": 47, "magnetic_order": "none"}, "notes_on_the_results": {"notes": ["The free electrons' plasma energy is 2.38 eV (2.6 across c and 2.0 along c). The plasmon is given for light polarised across c, where the crystal conducts best. That polarisation's ε₁ first rises through zero at 0.50 eV, but with an ε₂ of 19 that is too damped to count as a plasmon. The lowest zero that is sharp, or has little loss, is the plasmon at 12.56 eV.", "Up to 8 eV, the mean ε₂ of the transitions between bands has local peaks of 30 at 1.3 eV and 11 at 3.5 eV. For light polarised across c, the ε₂ of the transitions between bands is already over 1 at 0.3 eV, the lowest energy that is looked at, so no onset is given. A clear window, in which it stays under 1 just above the plasmon, is looked for only where the plasmon lies under 5 eV.", "At 633 nm, by axis, ε is 2.9 + 21i across c and 0.03 + 10i along c. Depending on the polarisation, it reflects 52% across c and 42% along c, a contrast of 10 points.", "The absorption of a small sphere of it in water has no strong, clear peak between 0.5 and 5 eV, but rises to 59 μm² per μm³ by 5 eV. The sphere's plasmon needs ε₁ near −3.5 and a small ε₂.", "From 4.08 eV to 5.08 eV, ε₁ is negative for one polarisation and positive for another, and that is the widest of several such stretches. But to count as hyperbolic it has to be larger in size than ε₂ in both, and no such range is 0.05 eV wide. Within that stretch it comes nearest at 4.20 eV, where ε is 1.1 + 6.7i across c and −2.0 + 12i along c."]}, "run_times": {"this_property": ["r²SCAN single point with independent-particle optics (6 atoms, 392 k-points, 196-point k-mesh for the optics, 111 bands, k·p interpolation between the k-points): 68 s on 4 vCPUs (AMD EPYC)."]}}